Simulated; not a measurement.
{"formula": "BaSrCoO4", "space_group": "P2_1/m", "property": "band gap", "method": {"name": "HSE06, without phonons or spin–orbit coupling", "program": "dft", "known_error": "In our tests on 44 magnetic insulators of 3d metals, HSE06 missed the measured gap, mostly an edge of absorption, by 0.7 eV on average, and was usually too wide."}, "notes": ["Whether the gap is direct is judged in the zone of the magnetic cell, which is twice as large as the crystal's primitive cell and folds its bands.", "Excitations within a partly filled d shell can absorb light far below this gap.", "The remaining notes are on the crystal's structure and ground state.", "r²SCAN+U can choose the wrong magnetic order, or give one to a crystal that really has none."], "values": {"band_gap_eV": 3.29, "gap_type": "indirect, but nearly direct", "least_direct_gap_eV": 3.31, "sizes_of_the_largest_moments_within_atomic_spheres_μB": {"Co": 3.02, "O": 0.42}}, "structure": {"cell": {"a": 5.803, "b": 5.835, "c": 7.318, "beta": 108.9}, "sites": [["Ba", "2e", 0.2086, 0.25, 0.428], ["Sr", "2e", 0.2988, 0.25, 0.961], ["Co", "2e", 0.7378, 0.25, 0.8078], ["O", "2e", 0.9116, 0.25, 0.0573], ["O", "2e", 0.9333, 0.25, 0.6614], ["O", "4f", 0.4695, 0.5119, 0.2428]], "relaxed_in": "r²SCAN+U (U = 2.3 eV on Co)", "starting_structure": "a calculated one from the Alexandria database"}, "ground_state": {"method": "r²SCAN+U", "program": "dft", "energy_above_hull_meV_per_atom": 50, "band_gap_eV": 1.95, "magnetic_order": "antiferromagnetic"}, "run_times": {"this_property": ["HSE06 single point with band energies (28 atoms, 18 k-points, bands at 7 k-points, spin-polarised): 1.7 min on 16 vCPUs (AMD EPYC)."]}}